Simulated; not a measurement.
{"formula": "MnPd9Cu2", "space_group": "P4/mmm", "property": "plasma frequency and Fermi velocity", "method": {"name": "r²SCAN", "program": "The DFT code and BoltzTraP2 26.3.1", "known_error": "In our tests on 28 metals, its plasma frequencies missed the measured ones by 13% in the median and were mostly too high, most of all in the magnets Fe and FeSn, at 1.7 and 2.6 times the measured."}, "notes": ["BoltzTraP2 interpolated the bands from 5325 irreducible k-points. The sums over the Fermi surface are at 300 K, without spin–orbit coupling. The plasma frequency is Drude's, unscreened. All electrons are taken to have one mean free path λ, which isn't calculated. Correlations that make electrons heavier are left out.", "These are the figures of the magnetic order that is given, and can change much with that order.", "The remaining notes are on the crystal's structure and ground state.", "r²SCAN can give a metal moments that are too large, or that the real one lacks, and can choose the wrong order."], "structure": {"cell": {"a": 3.867, "c": 11.538}, "sites": [["Mn", "1a", 0, 0, 0], ["Pd", "1c", 0.5, 0.5, 0], ["Pd", "2e", 0, 0.5, 0.5], ["Pd", "2h", 0.5, 0.5, 0.3348], ["Pd", "4i", 0, 0.5, 0.17], ["Cu", "2g", 0, 0, 0.3361]], "relaxed_in": "r²SCAN", "starting_structure": "a calculated one from the Alexandria database"}, "values": {"plasma_frequency_eV": 5.64, "rms_fermi_velocity_1e5_m_per_s": 4.44, "resistivity_times_mean_free_path_1e-16_ohm_m2": 8.65, "lowest_plasma_frequency_eV": 5.53, "highest_plasma_frequency_eV": 5.69, "resistivity_times_mean_free_path_along_best_axis_1e-16_ohm_m2": 8.5, "resistivity_times_mean_free_path_along_worst_axis_1e-16_ohm_m2": 8.72, "spin_polarisation_of_current_percent": 30}, "ground_state": {"method": "r²SCAN", "program": "dft", "energy_above_hull_meV_per_atom": 11, "magnetic_order": "ferromagnetic"}, "notes_on_the_results": {"notes": ["The plasma frequency is 5.69 eV in the ab plane and 5.53 along c, with a root mean square of 5.64.", "The resistivity times λ is 8.72 × 10⁻¹⁶ Ω m² in the ab plane and 8.50 along c, with a harmonic mean of 8.65.", "The mean plasma frequency is 4.55 eV for the majority spin and 3.33 eV for the minority spin, which add in squares. In these sums the two spins have 0.38 and 0.51 states per eV and atom, with root-mean-square velocities of 5.51 and 3.45 × 10⁵ m/s. With one relaxation time, the current's spin polarisation is 30%, in favour of the majority spin."]}, "run_times": {"this_property": ["r²SCAN single point with band energies, 34 runs (12 atoms, 648 k-points, spin-polarised): from 21 s (bands at 256 k-points) to 63 s (bands at 320 k-points) on 16 vCPUs (AMD EPYC), summing to 22 min.", "BoltzTraP2, band interpolation and Boltzmann transport, 5 runs (12 atoms): from 19 s (20 bands, 56 irreducible k-points) to 75 s (22 bands, 1,944 irreducible k-points) on 4 vCPUs (AMD EPYC), summing to 3.0 min.", "BoltzTraP2, band interpolation and Boltzmann transport (12 atoms, 22 bands, 5,325 irreducible k-points): 3.2 min on 32 vCPUs (AMD EPYC).", "Together these used 7.8 vCPU-hours."]}}